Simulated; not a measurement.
{"formula": "Rb2SnO2", "space_group": "P2_12_12_1", "property": "refractive index and optical absorption", "method": {"name": "r²SCAN by independent particles, moved to HSE06's gap, without excitons, local fields, phonons or spin–orbit coupling", "program": "dft", "known_error": "In our tests on 54 crystals with direct gaps over 1.2 eV, it missed the refractive index measured below the gap by 3% on average, while Abbe numbers were about a quarter too high, and absorption near the edge was often only half the measured."}, "notes": ["The onsets share the error of HSE06's gap. In our tests on 31 oxides and halides of Zn, Cd, Ga, In, Ge, Sn or Sb, HSE06's gap was nearly always narrower than the measured one, by 0.55 eV on average.", "The remaining notes are on the crystal's structure and ground state.", "The gap in r²SCAN is typically 20 to 30% too narrow, by our tests."], "structure": {"cell": {"a": 5.776, "b": 7.503, "c": 11.277}, "sites": [["Rb", "4a", -0.0092, 0.107, 0.417], ["Rb", "4a", -0.0055, 0.6443, 0.7615], ["Sn", "4a", -0.0056, 0.6105, 0.4421], ["O", "4a", -0.0171, 0.4169, 0.564], ["O", "4a", 0.1527, 0.8028, 0.5475]], "relaxed_in": "r²SCAN", "starting_structure": "a measured one from the Crystallography Open Database"}, "values": {"refractive_index_at_long_wavelengths": 1.9, "electronic_permittivity": 3.62, "refractive_index_at_589_nm": 2.01, "refractive_index_at_589_nm_by_polarisation": {"along a": 1.98, "along b": 2.07, "along c": 1.98}, "birefringence_at_long_wavelengths": 0.055, "birefringence_at_589_nm": 0.096, "abbe_number": 9.4, "onset_of_direct_absorption_at_1_per_μm_eV": 3.02, "onset_above_band_gap_eV": 0.0, "onset_of_direct_absorption_at_10_per_μm_eV": 3.34, "direct_absorption_at_589_nm_per_μm": 0, "efficiency_of_an_ideal_solar_cell_0.5_μm_thick_by_direct_absorption_percent": 4.2}, "ground_state": {"method": "r²SCAN", "program": "dft", "energy_above_hull_meV_per_atom": 0, "magnetic_order": "none"}, "notes_on_the_results": {"notes": ["Every transition is moved up by 0.48 eV, which makes the least direct gap 3.02 eV, as in HSE06. That is also its band gap.", "The transition across r²SCAN's least direct gap, at Γ, is allowed: its Kane energy 2|p|²/m is 1.37 eV, as a mean over polarisations (0.00 along a, 4.1 along b and 0.00 along c).", "Some polarisation reaches 1 per μm at 3.02 eV, and at 3.26 eV all of them do, a spread of 0.24 eV. By axis, it is first reached at 3.22 eV along a, 3.02 eV along b and 3.26 eV along c.", "Up to 10 eV, the mean ε₂, smoothed, has peaks of 3.8 at 4.1 eV and 3.0 at 6.4 eV.", "Sunlight (AM1.5G) offers 1.7 mA/cm² above the band gap of 3.02 eV, of which a film 500 nm thick on a mirror, with no reflection at its front, absorbs 1.7. With only the radiative loss of a perfect absorber with that gap, a film's efficiency would be 4.2%."]}, "run_times": {"this_property": ["HSE06 single point with band energies (20 atoms, 16 k-points, bands at 4 k-points): 49 s on 16 vCPUs (AMD EPYC).", "r²SCAN single point with independent-particle optics, 2 runs (20 atoms, 36 k-points): 77 s (1 k-point for the optics, 40 empty bands) and 23 min (90 empty bands) on 4 vCPUs (AMD EPYC).", "Together these used 1.9 vCPU-hours."]}}